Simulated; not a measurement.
{"material": "monolayer PtS₂ on Ni(100)", "family": "contacts to monolayer semiconductors", "design": {"channel": "PtS2", "contact": "Ni", "face": "(100)"}, "system": "monolayer PtS₂ on Ni(100)", "channel": "PtS₂", "contact": "Ni", "contact_structure": "fcc", "contact_face": "(100)", "method": "One unstrained sheet on a slab of the contact, relaxed in r²SCAN+rVV10 by our DFT code, with 0.1 eV of Gaussian smearing, from a structure that the learned potential PET-MAD had chosen and relaxed. The free sheet's HSE06 band edges, with spin–orbit shifts from r²SCAN in VASP, are placed by the electrostatic potential at the sheet's innermost atoms. The values are the cells' weighted mean.", "check_against_measurements": {"summary": "Against published spectra of 18 monolayers on clean conductors (such as those of Bruix et al.), hole barriers were 0.20 eV off (root mean square, and 0.64 at worst), and the change from one channel to another 0.13 eV off, while three monolayer transistors' electron barriers (Xing et al. and Liu et al.) were 0.16 to 0.63 eV under the calculated ones. The change from one contact to another is much less sure: in those spectra it was 0.23 eV off, no better than predicting no change (0.20), and in devices, mostly of thicker flakes that were calculated as one sheet, it was 0.34 eV off against 0.42, a gain that rests on one laboratory's series, with only 5 of 14 large calculated changes measured at half their size or more. One more measured contact gave no result, as its relaxation didn't settle. A later comparison, with one spectrum each of MoSSe, WSSe, PtTe₂, phosphorene, arsenene and PbI₂ (such as that of Sakano et al.), was worse: their hole barriers were 0.38 eV off (0.73 for phosphorene), and a change of channel 0.41 eV, against 0.73 for predicting none. Beyond those, only the dichalcogenides of Mo and W, PtSe₂, InSe and GaSe were compared. The other properties, the metallic compounds and most of the other contacts weren't.", "properties": {"electron barrier": {"bar": "missed, with an error of 0.23 eV in a change of contact in spectra, against 0.20 for predicting no change, though it met the bar in devices and, over all the spectra, for a change of channel", "least_change_taken_as_resolved": "0.45 eV"}, "hole barrier": {"bar": "missed, with an error of 0.23 eV in a change of contact in spectra, against 0.20 for predicting no change, though it met the bar in devices and, over all the spectra, for a change of channel", "least_change_taken_as_resolved": "0.45 eV"}}, "failed": {"a barrier's change between two contacts, against spectra": "an error in a change of 0.23 eV, against a bar of 0.40 and 0.20 for predicting no change, though it beat that against devices"}}, "limits": "This is an ideal, clean and static contact to an undoped sheet, unlike a metal that is evaporated straight onto one. The free sheet's edges are moved rigidly, which leaves out the contact's screening of the gap and the mixing of their states. Barriers read from transistors can be far lower. Only pure Fe, Co and Ni have spin, and no charge density wave is looked for, though a contact's free top layer can relax into one. The sheet can shift one thin slab's work function by up to about 0.3 eV.", "caution": "Some of these results are doubtful; see the notes after them.", "definitions": "The electron barrier is the sheet's conduction edge less the Fermi level, and the hole barrier the Fermi level less its valence edge. The spacing is between the two facing planes of atoms. The work of separation parts the two without letting either relax.", "free_sheet": {"structure": "1T", "lattice_A": [3.523, 3.523], "ionisation_energy_eV": 6.964, "electron_affinity_eV": 4.313}, "values": {"electron_barrier_eV": 1.209, "hole_barrier_eV": 1.441, "work_function_of_slab_underside_eV": 5.068, "vacuum_level_change_on_adding_sheet_eV": 0.279, "rigid_work_of_separation_J_per_m2": 2.116, "spacing_between_outer_planes_A": 1.866}, "cells": [{"contact_thickness": "5 planes", "contact_strains": [0.0165, -0.0219], "area_A2": 53.75, "weight": 0.5, "values": {"electron_barrier_eV": 1.211, "hole_barrier_eV": 1.439, "work_function_of_slab_underside_eV": 5.074, "vacuum_level_change_on_adding_sheet_eV": 0.272, "rigid_work_of_separation_J_per_m2": 2.106, "spacing_between_outer_planes_A": 1.866}, "largest_force_eV_per_A": 0.033, "structure_from_learned_potential": {"cell_A": [[3.523, 0.0, 0.0], [-1.762, 15.256, 0.0], [0.0, 0.0, 25.38]], "symbols": ["Pt", "S", "S", "Pt", "S", "S", "Pt", "S", "S", "Pt", "S", "S", "Pt", "S", "S", "Ni", "Ni", "Ni", "Ni", "Ni", "Ni", "Ni", "Ni", "Ni", "Ni", "Ni", "Ni", "Ni", "Ni", "Ni", "Ni", "Ni", "Ni", "Ni", "Ni", "Ni", "Ni", "Ni", "Ni", "Ni", "Ni", "Ni", "Ni", "Ni", "Ni", "Ni", "Ni", "Ni", "Ni", "Ni", "Ni", "Ni", "Ni", "Ni", "Ni", "Ni", "Ni", "Ni", "Ni", "Ni"], "positions_A": [[2.723, 2.67, 16.986], [2.722, 4.659, 18.328], [4.514, 3.746, 15.712], [4.466, 5.706, 17.09], [4.453, 7.74, 18.38], [6.247, 6.712, 15.814], [2.697, 8.726, 17.088], [2.706, 10.795, 18.294], [4.415, 9.683, 15.743], [4.469, 11.766, 16.997], [4.435, 13.824, 18.222], [6.264, 12.779, 15.695], [2.661, 14.844, 16.959], [2.7, 16.877, 18.227], [4.377, 15.91, 15.679], [1.794, 1.679, 13.88], [-0.008, -0.009, 13.85], [1.747, 5.067, 13.966], [0.029, 3.373, 13.852], [1.739, 8.495, 13.968], [-0.047, 6.78, 13.86], [1.799, 11.88, 13.905], [0.027, 10.184, 13.846], [-0.006, 13.565, 13.84], [0.017, 1.7, 12.131], [1.749, -0.005, 12.132], [-0.009, 5.09, 12.148], [1.786, 3.393, 12.157], [-0.013, 8.469, 12.149], [1.726, 6.783, 12.179], [0.019, 11.857, 12.136], [1.785, 10.171, 12.157], [1.751, 13.561, 12.133], [1.762, 1.695, 10.412], [3.523, 0.0, 10.412], [1.762, 5.085, 10.412], [0.0, 3.39, 10.412], [1.762, 8.476, 10.412], [0.0, 6.781, 10.412], [1.762, 11.866, 10.412], [0.0, 10.171, 10.412], [0.0, 13.561, 10.412], [0.0, 1.695, 8.676], [0.0, 15.256, 8.676], [0.0, 5.085, 8.676], [1.762, 3.39, 8.676], [0.0, 8.476, 8.676], [1.762, 6.781, 8.676], [0.0, 11.866, 8.676], [1.762, 10.171, 8.676], [1.762, 13.561, 8.676], [1.762, 1.695, 7.0], [0.0, 0.0, 7.0], [1.762, 5.085, 7.0], [0.0, 3.39, 7.0], [1.762, 8.476, 7.0], [0.0, 6.781, 7.0], [1.762, 11.866, 7.0], [0.0, 10.171, 7.0], [0.0, 13.561, 7.0]]}, "structure_after_dft": {"cell_A": [[3.523, 0.0, 0.0], [-1.762, 15.256, 0.0], [0.0, 0.0, 25.38]], "symbols": ["Pt", "S", "S", "Pt", "S", "S", "Pt", "S", "S", "Pt", "S", "S", "Pt", "S", "S", "Ni", "Ni", "Ni", "Ni", "Ni", "Ni", "Ni", "Ni", "Ni", "Ni", "Ni", "Ni", "Ni", "Ni", "Ni", "Ni", "Ni", "Ni", "Ni", "Ni", "Ni", "Ni", "Ni", "Ni", "Ni", "Ni", "Ni", "Ni", "Ni", "Ni", "Ni", "Ni", "Ni", "Ni", "Ni", "Ni", "Ni", "Ni", "Ni", "Ni", "Ni", "Ni", "Ni", "Ni", "Ni"], "positions_A": [[2.728, 2.66, 17.03], [2.739, 4.656, 18.347], [4.526, 3.729, 15.743], [4.477, 5.697, 17.117], [4.452, 7.738, 18.385], [6.264, 6.708, 15.839], [2.694, 8.733, 17.108], [2.707, 10.79, 18.308], [4.407, 9.701, 15.764], [4.475, 11.78, 17.03], [4.441, 13.824, 18.258], [6.278, 12.794, 15.725], [2.657, 14.848, 17.004], [2.692, 16.874, 18.269], [4.368, 15.908, 15.719], [1.775, 1.671, 13.894], [0.002, -0.002, 13.874], [1.757, 5.063, 13.958], [0.012, 3.374, 13.87], [1.735, 8.494, 13.951], [-0.03, 6.78, 13.864], [1.786, 11.883, 13.922], [0.008, 10.178, 13.85], [0.006, 13.56, 13.848], [0.014, 1.696, 12.148], [1.745, -0.001, 12.141], [-0.006, 5.082, 12.161], [1.787, 3.392, 12.163], [-0.02, 8.47, 12.156], [1.724, 6.781, 12.177], [0.023, 11.863, 12.146], [1.785, 10.175, 12.163], [1.75, 13.56, 12.147], [1.762, 1.695, 10.418], [3.523, 0.0, 10.418], [1.762, 5.085, 10.418], [0.0, 3.39, 10.418], [1.762, 8.476, 10.418], [0.0, 6.781, 10.418], [1.762, 11.866, 10.418], [0.0, 10.171, 10.418], [0.0, 13.561, 10.418], [0.0, 1.695, 8.654], [0.0, 15.256, 8.654], [0.0, 5.085, 8.654], [1.762, 3.39, 8.654], [0.0, 8.476, 8.654], [1.762, 6.781, 8.654], [0.0, 11.866, 8.654], [1.762, 10.171, 8.654], [1.762, 13.561, 8.654], [1.762, 1.695, 6.972], [0.0, 0.0, 6.972], [1.762, 5.085, 6.972], [0.0, 3.39, 6.972], [1.762, 8.476, 6.972], [0.0, 6.781, 6.972], [1.762, 11.866, 6.972], [0.0, 10.171, 6.972], [0.0, 13.561, 6.972]]}}, {"contact_thickness": "6 planes", "contact_strains": [0.0165, -0.0219], "area_A2": 53.75, "weight": 0.5, "values": {"electron_barrier_eV": 1.208, "hole_barrier_eV": 1.443, "work_function_of_slab_underside_eV": 5.062, "vacuum_level_change_on_adding_sheet_eV": 0.285, "rigid_work_of_separation_J_per_m2": 2.127, "spacing_between_outer_planes_A": 1.867}, "largest_force_eV_per_A": 0.027, "structure_from_learned_potential": {"cell_A": [[3.523, 0.0, 0.0], [-1.762, 15.256, 0.0], [0.0, 0.0, 27.11]], "symbols": ["Pt", "S", "S", "Pt", "S", "S", "Pt", "S", "S", "Pt", "S", "S", "Pt", "S", "S", "Ni", "Ni", "Ni", "Ni", "Ni", "Ni", "Ni", "Ni", "Ni", "Ni", "Ni", "Ni", "Ni", "Ni", "Ni", "Ni", "Ni", "Ni", "Ni", "Ni", "Ni", "Ni", "Ni", "Ni", "Ni", "Ni", "Ni", "Ni", "Ni", "Ni", "Ni", "Ni", "Ni", "Ni", "Ni", "Ni", "Ni", "Ni", "Ni", "Ni", "Ni", "Ni", "Ni", "Ni", "Ni", "Ni", "Ni", "Ni", "Ni", "Ni", "Ni", "Ni", "Ni", "Ni"], "positions_A": [[0.959, 11.121, 18.731], [0.954, 13.111, 20.07], [2.745, 12.193, 17.454], [2.7, 14.154, 18.828], [2.686, 16.192, 20.11], [4.482, 15.154, 17.547], [0.93, 17.176, 18.816], [0.943, 19.245, 20.022], [2.647, 18.136, 17.474], [2.708, 20.219, 18.727], [2.676, 22.275, 19.955], [4.502, 21.236, 17.428], [0.902, 23.298, 18.695], [0.936, 25.327, 19.971], [2.618, 24.367, 17.418], [1.736, 1.714, 15.695], [-0.047, -0.001, 15.593], [1.797, 5.097, 15.636], [0.024, 3.402, 15.578], [1.754, 8.466, 15.584], [-0.008, 6.782, 15.576], [1.791, 11.848, 15.586], [0.032, 10.154, 15.622], [-0.014, 13.542, 15.709], [-0.013, 1.688, 13.882], [1.727, 0.0, 13.913], [0.019, 5.077, 13.871], [1.784, 3.391, 13.89], [-0.012, 8.471, 13.869], [1.751, 6.78, 13.868], [0.026, 11.868, 13.894], [1.779, 10.175, 13.868], [1.754, 13.564, 13.884], [1.762, 1.695, 12.147], [3.523, 0.0, 12.147], [1.762, 5.085, 12.147], [0.0, 3.39, 12.147], [1.762, 8.476, 12.147], [0.0, 6.781, 12.147], [1.762, 11.866, 12.147], [0.0, 10.171, 12.147], [0.0, 13.561, 12.147], [0.0, 1.695, 10.412], [0.0, 15.256, 10.412], [0.0, 5.085, 10.412], [1.762, 3.39, 10.412], [0.0, 8.476, 10.412], [1.762, 6.781, 10.412], [0.0, 11.866, 10.412], [1.762, 10.171, 10.412], [1.762, 13.561, 10.412], [1.762, 1.695, 8.676], [0.0, 0.0, 8.676], [1.762, 5.085, 8.676], [0.0, 3.39, 8.676], [1.762, 8.476, 8.676], [0.0, 6.781, 8.676], [1.762, 11.866, 8.676], [0.0, 10.171, 8.676], [0.0, 13.561, 8.676], [0.0, 1.695, 7.0], [1.762, 0.0, 7.0], [0.0, 5.085, 7.0], [1.762, 3.39, 7.0], [0.0, 8.476, 7.0], [1.762, 6.781, 7.0], [0.0, 11.866, 7.0], [1.762, 10.171, 7.0], [1.762, 13.561, 7.0]]}, "structure_after_dft": {"cell_A": [[3.523, 0.0, 0.0], [-1.762, 15.256, 0.0], [0.0, 0.0, 27.11]], "symbols": ["Pt", "S", "S", "Pt", "S", "S", "Pt", "S", "S", "Pt", "S", "S", "Pt", "S", "S", "Ni", "Ni", "Ni", "Ni", "Ni", "Ni", "Ni", "Ni", "Ni", "Ni", "Ni", "Ni", "Ni", "Ni", "Ni", "Ni", "Ni", "Ni", "Ni", "Ni", "Ni", "Ni", "Ni", "Ni", "Ni", "Ni", "Ni", "Ni", "Ni", "Ni", "Ni", "Ni", "Ni", "Ni", "Ni", "Ni", "Ni", "Ni", "Ni", "Ni", "Ni", "Ni", "Ni", "Ni", "Ni", "Ni", "Ni", "Ni", "Ni", "Ni", "Ni", "Ni", "Ni", "Ni"], "positions_A": [[0.965, 11.113, 18.768], [0.976, 13.111, 20.084], [2.76, 12.181, 17.48], [2.714, 14.15, 18.853], [2.689, 16.192, 20.121], [4.503, 15.16, 17.576], [0.93, 17.186, 18.842], [0.942, 19.244, 20.043], [2.643, 18.155, 17.5], [2.713, 20.233, 18.764], [2.677, 22.277, 19.994], [4.514, 21.249, 17.461], [0.891, 23.301, 18.742], [0.927, 25.329, 20.006], [2.604, 24.362, 17.457], [1.733, 1.712, 15.683], [-0.032, -0.002, 15.601], [1.788, 5.099, 15.653], [0.01, 3.396, 15.587], [1.758, 8.471, 15.607], [0.003, 6.778, 15.587], [1.777, 11.848, 15.604], [0.013, 10.147, 15.634], [-0.003, 13.537, 15.696], [-0.017, 1.688, 13.891], [1.726, -0.0, 13.913], [0.02, 5.081, 13.88], [1.783, 3.392, 13.896], [-0.015, 8.474, 13.877], [1.751, 6.78, 13.881], [0.023, 11.866, 13.897], [1.775, 10.17, 13.883], [1.754, 13.558, 13.895], [1.762, 1.695, 12.157], [3.523, 0.0, 12.157], [1.762, 5.085, 12.157], [0.0, 3.39, 12.157], [1.762, 8.476, 12.157], [0.0, 6.781, 12.157], [1.762, 11.866, 12.157], [0.0, 10.171, 12.157], [0.0, 13.561, 12.157], [0.0, 1.695, 10.411], [0.0, 15.256, 10.411], [0.0, 5.085, 10.411], [1.762, 3.39, 10.411], [0.0, 8.476, 10.411], [1.762, 6.781, 10.411], [0.0, 11.866, 10.411], [1.762, 10.171, 10.411], [1.762, 13.561, 10.411], [1.762, 1.695, 8.65], [0.0, 0.0, 8.65], [1.762, 5.085, 8.65], [0.0, 3.39, 8.65], [1.762, 8.476, 8.65], [0.0, 6.781, 8.65], [1.762, 11.866, 8.65], [0.0, 10.171, 8.65], [0.0, 13.561, 8.65], [0.0, 1.695, 6.97], [1.762, 0.0, 6.97], [0.0, 5.085, 6.97], [1.762, 3.39, 6.97], [0.0, 8.476, 6.97], [1.762, 6.781, 6.97], [0.0, 11.866, 6.97], [1.762, 10.171, 6.97], [1.762, 13.561, 6.97]]}}], "notes_on_the_results": {"notes": ["the sheet is bound by over 2 J/m², so mixed states probably fill its gap, and the barriers only say where the free sheet's edges would lie"]}, "run_times": ["starting structure from the learned potential PET-MAD, 2 runs (60 to 69 atoms): 45 to 74 s each on 16 vCPUs (AMD EPYC).", "r²SCAN+rVV10 relaxation in our DFT code, 2 runs (60 to 69 atoms): 615 to 823 s each on 60 vCPUs (AMD EPYC, Intel Xeon).", "r²SCAN+rVV10 single point in our DFT code, 2 runs (60 to 69 atoms): 778 to 993 s each on 60 vCPUs (AMD EPYC, Intel Xeon).", "r²SCAN+rVV10 single points on the whole and its two parts in our DFT code, 2 runs (60 to 69 atoms): 719 to 1,668 s each on 60 vCPUs (AMD EPYC, Intel Xeon)."]}